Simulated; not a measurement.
{"formula": "Co5Zn2SiB2", "space_group": "P4/mbm", "property": "Bader charges", "method": {"name": "r²SCAN, with Bader's analysis of the density", "program": "our DFT code", "known_error": "In our tests on over 100 crystals, our DFT code's and VASP's mean charges of an element differed by 0.01 e in the median, and by about 0.3 e at most, in perchlorates, where our DFT code's match a calculation with all the electrons."}, "notes": ["Sites are numbered by element in the order of the structure's list, and are given only where an element's atoms differ by 0.05 e or more.", "A Bader charge is not an oxidation state: in a salt it's usually smaller, and in an alloy it also counts how the atoms share the space.", "Our own script averages the atoms' charges, and gives any maximum of the density on a bond between two like atoms of a non-metal or metalloid to those atoms.", "Electrons between the atoms, as in an electride, count as an atom's unless the density has a maximum there.", "The remaining notes are on the crystal's structure and ground state.", "r²SCAN puts the magnetic metals Cr, Fe and Co too low in energy beside many of their compounds, so one that has been made can seem unstable, most of all where that element is among its competing phases."], "structure": {"cell": {"a": 8.584, "c": 2.656}, "sites": [["Co", "2c", 0, 0.5, 0.5], ["Co", "8j", 0.0706, 0.2111, 0.5], ["Zn", "4g", 0.1755, 0.6755, 0], ["Si", "2a", 0, 0, 0], ["B", "4g", 0.3755, 0.8755, 0]], "relaxed_in": "r²SCAN", "starting_structure": "a calculated one from the Alexandria database"}, "values": {"mean_charges_e": {"Co": -0.17, "Zn": 0.55, "Si": 0.38, "B": -0.32}, "charges_of_unlike_sites_e": {"Co1": -0.09, "Co2": -0.19}, "mean_basin_volumes_Å3": {"Co": 10.6, "Zn": 10.1, "Si": 10.6, "B": 7.1}}, "ground_state": {"method": "r²SCAN", "program": "our DFT code", "energy_above_hull_meV_per_atom": 31, "magnetic_order": "none"}, "run_times": {"this_property": ["Our DFT code, r²SCAN single point with Bader charges (20 atoms, 416 k-points): 98 s on 4 vCPUs (AMD EPYC)."]}}